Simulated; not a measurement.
{"formula": "NaH4I", "space_group": "Immm", "property": "one free layer's structure and bands, and the energy to peel it off the crystal", "method": {"name": "r²SCAN+rVV10, with HSE06 for the gap that is marked so", "program": "dft", "known_error": "In our tests its exfoliation energies lay within the wide scatter of measurements for three crystals and 35% under the one measurement for a fourth, the gaps of 11 monolayers were on average a fifth narrower than tunnelling spectra give on a substrate (which itself narrows them), and the ionisation energies of three dichalcogenides were within 0.15 eV of the usual values on a substrate, so that with the narrow gaps their affinities came out 0.4 to 0.6 eV too large, while wide-gap BN's ionisation energy was 1.5 eV too small. Those tests were all without HSE06."}, "notes": ["X lies along the layer's a, and Y along its b.", "The layer's other figures leave out spin–orbit coupling.", "The shortest contact between the crystal's layers is H–H.", "The layer was relaxed with about 14 Å of vacuum between its images, keeping its symmetry, and wasn't tested for distortions or unstable vibrations. Its cell is converged to about 0.3% by its stress, with any steps made between relaxations in fixed cells.", "The space group and the ground state are the bulk crystal's, as are the sizes of the errors in the later notes, though their warnings about the method hold for the layer too.", "The remaining notes are on the crystal's structure and ground state.", "The gap in r²SCAN+rVV10 is typically 20 to 30% too narrow, by our tests.", "With spin–orbit coupling a gap in r²SCAN+rVV10 is usually too narrow, so it needn't be nearer the real one than the gap without."], "caution": "Some of these results are doubtful; see the notes after them.", "values": {"exfoliation_energy_meV_per_Å2": 3.6, "exfoliation_energy_meV_per_atom": 12, "layer_band_gap_eV": 5.2, "layer_gap_is_direct": true, "layer_valence_top_at": "Y", "layer_conduction_bottom_at": "Y", "layer_band_gap_hse06_eV": 5.48, "layer_band_gap_with_spin_orbit_eV": 5.05, "layer_ionisation_energy_eV": 5.85, "layer_electron_affinity_eV": 0.65, "layer_magnetic_order": "none", "layer_thickness_between_outermost_nuclei_Å": 5.16, "layer_strain_when_freed_percent": {"least": 0.0, "greatest": 0.4}, "layer_spacing_in_the_crystal_Å": 6.42, "shortest_contact_between_layers_Å": 2.95}, "structure": {"free_layer": {"layer_group_in_its_standard_setting": "pmmm", "cell": {"a": 4.361, "b": 4.423, "gamma": 90.0}, "columns": ["element", "x", "y", "height_Å"], "atoms": [["Na", 0.0, 0.0, 0.0], ["H", 0.0, 0.0842, -2.58], ["H", 0.0, 0.9158, -2.58], ["H", 0.0, 0.0842, 2.58], ["H", 0.0, 0.9158, 2.58], ["I", 0.5, 0.5, 0.0]], "relaxed_in": "r²SCAN+rVV10"}, "bulk_crystal": {"cell": {"a": 4.362, "b": 4.407, "c": 12.831}, "sites": [["Na", "2a", 0, 0, 0], ["H", "8l", 0, 0.0846, 0.1971], ["I", "2c", 0.5, 0.5, 0]], "relaxed_in": "r²SCAN+rVV10", "starting_structure": "a calculated one from the Alexandria database"}}, "ground_state": {"method": "r²SCAN+rVV10", "program": "dft", "energy_above_hull_meV_per_atom": 47, "magnetic_order": "none"}, "notes_on_the_results": {"notes": ["The exfoliation energy lies outside the usual range, so it may be wrong.", "Where the edges lie is less sure than the gap, since other valleys may come close.", "In HSE06, by the DFT code, at the same positions and without spin–orbit coupling, the layer's gap is 5.48 eV, direct or nearly so. The crystal's gap in HSE06 is 5.58 eV.", "In the DFT code's r²SCAN+rVV10, the layer's gap is 5.05 eV with spin–orbit coupling and 5.20 eV without.", "The remaining notes are on the crystal's structure and ground state.", "The crystal's relaxation began in space group P-1 with 6 atoms in the primitive cell, and ended within 0.03 Å of the higher symmetry of space group Immm."]}, "run_times": {"this_property": ["r²SCAN+rVV10 single point, 6 runs (6 atoms): from 8 s (25 k-points, cell with vacuum) to 16 s (150 k-points) on 4 vCPUs (Intel Xeon), summing to 78 s.", "r²SCAN+rVV10 relaxation in a fixed cell, 4 runs (6 atoms, 30 k-points, cell with vacuum): from 8 s (2 steps) to 21 s (4 steps) on 4 vCPUs (Intel Xeon), summing to 55 s.", "r²SCAN+rVV10 single point with band energies, 6 runs (6 atoms, cell with vacuum): from 12 s (24 k-points, bands at 19 k-points) to 25 s (30 k-points, bands at 52 k-points) on 4 vCPUs (Intel Xeon), summing to 1.9 min.", "HSE06 single point with band energies, 2 runs (6 atoms, bands at 7 k-points): 7 s (18 k-points, cell with vacuum) and 9 s (54 k-points) on 16 vCPUs (Intel Xeon).", "r²SCAN+rVV10+SOC single point with band energies, 2 runs (6 atoms, 25 k-points, cell with vacuum): 5 s (with a search for the band edges over many further k-points) and 7 s (bands at 11 k-points) on 16 vCPUs (Intel Xeon).", "Together these used 24 vCPU-minutes."]}}